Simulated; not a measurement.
{"material": "A free film of β (C2/m) Ga2O3 with (-201) faces, 6 layers of cations thick, in a 2×1 cell, at its crystal's own lattice, with 1 × (NH3 taken up) on each face of the cell", "series": ["A free film of β (C2/m) Ga2O3 with (-201) faces, 6 layers of cations thick, in a 2×1 cell, at its crystal's own lattice, with both faces ended alike. What changes is the ending.", "A free film of β (C2/m) Ga2O3 with (-201) faces, 6 layers of cations thick, in a 2×1 cell, at its crystal's own lattice, with n × (NH3 taken up) on each face of the cell. What changes is the number n."], "method": "Plane-wave PAW DFT in VASP 6.6.1, with static nuclei and a 600 eV cutoff, on a neutral periodic film of Ga24O36H6N2 with 14 Å of vacuum and a dipole correction. It was cut from the crystal's r²SCAN+rVV10 structure (indexed on a cell of 12.246, 3.042 and 5.813 Å at 90.0°, 103.8° and 90.0°), with a face of 6.084 × 7.527 Å at 78.3°. Energies are on a 2×2 k-mesh that is shifted off Γ. Levels are on a 3×2 one with Γ, which can miss a band's edge, and so are HSE06's energies, as differences from r²SCAN+rVV10's. One-shot HSE06 is HSE06's energy and levels on r²SCAN+rVV10's orbitals, without self-consistency. There is no vibrational energy, substrate or electrode. The learned potential PET-MAD, with an electrostatic term of ours, relaxed 483 arrangements of a face on 1 cut of the crystal, with the inside held, and then 48 whole films. With its steps, r²SCAN+rVV10 relaxed 5 structures, and this is the lowest that keeps the phase. The others ended +0.01, +0.03, +0.04 and +0.06 eV from it. No larger cell was searched, and no other phase unless the film fell into it. Its cations were cut only as they can be in the face's smallest cell. Every atom was free, with no symmetry. The other functionals' values are single points on that structure and on its crystal's. By our own marks, a film keeps its phase if at most a twentieth of its middle layers' bonds break, as few are new, and as vectors they lie within 0.35 Å of the crystal's on average. A bond that moves by over 1.2 Å counts as broken.", "known_errors": ["r²SCAN+rVV10's adsorption energies of water, with no vibrations, against 10 heats measured on oxides' powders: 39% off on average (our mark is 25%), and 10 are too large in size; the changes between them are 59% off (mark 50%), and 26 of 33 go the right way. This missed our marks.", "r²SCAN+rVV10's adsorption energies of water and ammonia, with no vibrations, against 6 from thermal desorption off single faces of TiO2 and MgO: 24% off on average (our mark is 25%), and 5 are too large in size; the changes between them are 40% off (mark 50%), and 6 of 6 go the right way. This met our marks.", "r²SCAN+rVV10's surface energies with water, against 7 measured on powders: 62% off on average (our mark is 25%), and 0 are too large in size; the changes between them are 92% off (mark 50%), and 13 of 17 go the right way. This missed our marks.", "The crystals' ionisation energies in HSE06, one-shot or self-consistent, against 9 from photoemission on oxides and GaN: 7% off on average (our mark is 10%), and 3 are too large in size; the changes between them are 71% off (mark 50%), and 24 of 27 go the right way. This missed our marks.", "A search with twice the effort, from another seed, found a lower form, by over 0.02 J/m², in 3 of 34 films with an ending or moved ions that keep their phase. The largest gain was 0.09 J/m², or 8% of their mean surface energy.", "The records give the forms so found, but a film with no such start may have missed as much.", "With hydrogen on the faces, the levels depend on which of several nearly tied arrangements is lowest. In 33 of our first 94 watered films with several forms, those within 0.1 eV of each other differed by over 0.5 eV in the vacuum's step, and by up to 1.9 eV, or 30% of an ionisation energy.", "In PBEsol, Quantum ESPRESSO's energies for each area differ from VASP's by 1.1% on average, in 82 of our bare films.", "On average over the 11 of our bare Ga2O3 films that had both, one-shot HSE06 differs from self-consistent HSE06 by 0.3% in the energy for each area, +0.09 eV (+1.2%) in the ionisation energy and +0.02 eV (+0.5%) in the gap."], "thickness_at_the_crystal's_density_nm": 1.41, "r²SCAN+rVV10_phase": "Of the 56 bonds that its middle has as cut, it has broken 0, and it has made 0 new. As vectors they lie 0.05 Å from the crystal's. The coordination there is 4.9. So it keeps its phase.", "energies": {"about": "The film's energy over that of its crystal and the gases, for the area of its two faces, so it's their mean. The cell takes up 2 NH3, as free molecules at 0 K.", "surface_energy_J_per_m2": {"r²SCAN+rVV10": 0.807, "r²SCAN": 0.628, "PBEsol": 0.524, "LDA": 0.602, "one-shot HSE06": 0.518, "spread_as_percent_of_the_main_value": 36}, "the_compound's_usual_phase": "β (C2/m)", "the_film's_energy_over_that_phase's_crystal_and_the_gases_meV_per_cation": {"r²SCAN+rVV10": 188.2, "r²SCAN": 146.4, "PBEsol": 122.2, "LDA": 140.4, "one-shot HSE06": 120.7}, "coverage": "2.23 × (NH3 taken up) per nm²", "energy_of_the_change_from_the_bare_film_eV": {"for": "each (NH3 taken up)", "r²SCAN+rVV10": -1.355, "r²SCAN": -1.266, "PBEsol": -1.093, "LDA": -1.323, "one-shot HSE06": -1.199, "methods_agree_on_the_sign": "yes"}}, "r²SCAN+rVV10_stress": {"about": "The film's stress beyond its crystal's, as the mean of its two faces. It's positive where a face would shrink, and x is along the cell's first axis.", "surface_stress_N_per_m": {"xx": 2.08, "yy": -1.44, "xy": -0.02}}, "levels_eV": {"the_top's_vacuum_over_the_bottom's": {"r²SCAN+rVV10": -0.04, "r²SCAN": -0.04, "PBEsol": -0.04, "LDA": -0.04}, "about_the_edges": "Against the vacuum beside each face. The film's own edges are its last filled and first empty levels, wherever in the film they lie. The crystal's edges are those of the bulk, placed by the mean potential at the middle layers' cations, so they leave out surface states and confinement.", "the_film's_own_edges": {"r²SCAN+rVV10": {"top": {"ionisation_energy": 5.27, "electron_affinity": 2.23}, "bottom": {"ionisation_energy": 5.31, "electron_affinity": 2.27}, "gap": 3.04}, "one-shot HSE06": {"top": {"ionisation_energy": 6.11, "electron_affinity": 1.92}, "bottom": {"ionisation_energy": 6.15, "electron_affinity": 1.97}, "gap": 4.19}}, "the_crystal's_edges": {"r²SCAN+rVV10": {"top": {"ionisation_energy": 5.37, "electron_affinity": 2.43}, "bottom": {"ionisation_energy": 5.41, "electron_affinity": 2.47}, "gap": 2.94}, "one-shot HSE06": {"top": {"ionisation_energy": 6.21, "electron_affinity": 2.09}, "bottom": {"ionisation_energy": 6.26, "electron_affinity": 2.14}, "gap": 4.12}}, "change_in_the_crystal's_ionisation_energy_from_the_bare_film_as_the_faces'_mean": {"r²SCAN+rVV10": -2.93, "one-shot HSE06": -2.93, "methods_agree_on_the_sign": "yes"}}, "r²SCAN+rVV10_structure": {"about": "Coordinations are Hoppe's effective ones, with their weighted bond lengths. An anion's charge is Bader's, with its hydrogens'. A face's anions are those down to 1.2 Å under its outer layer of cations.", "space_group_within_0.05_A": "P-1", "its_cut_leaves_two_like_faces": true, "the_crystal": {"coordination": 4.9, "bond_A": 1.931, "bader_charge_e": 1.96, "anions": ["8 O on 3 cations at 1.89 Å, -1.30 e", "4 O on 4 cations at 2.01 Å, -1.31 e"]}, "layers_of_cations_from_the_top": {"coordination": [4.8, 4.7, 4.9, 4.9, 4.7, 4.8], "bond_A": [1.936, 1.913, 1.928, 1.928, 1.912, 1.936], "bader_charge_e": [1.92, 1.94, 1.95, 1.95, 1.94, 1.92]}, "each_face's_anions_and_any_foreign_ones_inside": {"top": ["1 NH2 on 2 cations at 2.04 Å, -0.51 e", "1 O on 2 cations at 1.82 Å, -1.27 e", "4 O on 3 cations at 1.90 Å, -1.29 e", "1 OH on 3 cations at 2.07 Å, -0.66 e"], "bottom": ["1 NH2 on 2 cations at 2.04 Å, -0.51 e", "1 O on 2 cations at 1.82 Å, -1.27 e", "4 O on 3 cations at 1.90 Å, -1.29 e", "1 OH on 3 cations at 2.07 Å, -0.66 e"]}, "cell_A": [[6.084, 0.0, 0.0], [1.521, 7.371, 0.0], [0.0, 0.0, 31.8]], "fractional_positions": {"H": "0.0562 0.7645 0.7796; 0.0033 0.9677 0.7583; 0.4539 0.2894 0.7087; 0.4418 0.1238 0.2916; 0.8949 0.4434 0.2422; 0.8423 0.6456 0.2204", "N": "0.0381 0.8327 0.7518; 0.8600 0.5788 0.2483", "O": "0.5832 0.6487 0.7145; 0.0951 0.6130 0.6902; 0.2574 0.9732 0.6800; 0.7542 0.9679 0.6793; 0.4333 0.2978 0.6788; 0.9152 0.3040 0.6764; 0.3736 0.5263 0.6202; 0.8650 0.5299 0.6155; 0.2096 0.1946 0.6155; 0.6954 0.1865 0.6135; 0.0364 0.8659 0.6095; 0.5331 0.8595 0.6087; 0.9792 0.0919 0.5380; 0.4761 0.0908 0.5376; 0.1421 0.4358 0.5338; 0.6412 0.4374 0.5337; 0.3096 0.7599 0.5324; 0.8106 0.7633 0.5318; 0.0873 0.6507 0.4685; 0.5880 0.6542 0.4680; 0.2564 0.9769 0.4667; 0.7558 0.9780 0.4665; 0.4220 0.3231 0.4628; 0.9181 0.3222 0.4624; 0.3646 0.5541 0.3917; 0.8612 0.5478 0.3909; 0.2021 0.2277 0.3870; 0.6878 0.2189 0.3847; 0.0322 0.8836 0.3847; 0.5240 0.8873 0.3800; 0.9826 0.1097 0.3240; 0.4637 0.1158 0.3216; 0.1431 0.4461 0.3212; 0.6399 0.4407 0.3203; 0.8024 0.8002 0.3098; 0.3148 0.7625 0.2843", "Ga": "0.8253 0.7553 0.7090; 0.2896 0.7590 0.7087; 0.9815 0.0696 0.6499; 0.1315 0.4272 0.6490; 0.4838 0.0572 0.6475; 0.6551 0.4144 0.6450; 0.3127 0.7422 0.5913; 0.8146 0.7525 0.5905; 0.1994 0.2076 0.5573; 0.6981 0.2065 0.5554; 0.8698 0.5242 0.5014; 0.3697 0.5247 0.5013; 0.5281 0.8894 0.4990; 0.0279 0.8899 0.4989; 0.1994 0.2081 0.4451; 0.6983 0.2060 0.4430; 0.0831 0.6612 0.4098; 0.5850 0.6716 0.4090; 0.2420 0.0004 0.3557; 0.4135 0.3567 0.3529; 0.7659 0.9862 0.3510; 0.9155 0.3444 0.3504; 0.6080 0.6538 0.2911; 0.0724 0.6575 0.2909"}}, "run_times": ["a crystal's r²SCAN+rVV10 relaxation in VASP, with steps from PET-MAD (10 atoms): 616 s on 16 vCPUs (AMD EPYC).", "a search of the faces with the learned potential PET-MAD, 5 runs (30 to 68 atoms): 102 to 329 s each on 16 vCPUs (AMD EPYC, Intel Xeon).", "a film's r²SCAN+rVV10 relaxation in VASP, with steps from PET-MAD (30 atoms): 1,160 s on 16 vCPUs (Intel Xeon).", "a film's r²SCAN+rVV10 relaxation in VASP, with steps from PET-MAD, 7 runs (68 atoms): 612 to 2,206 s each on 32 vCPUs (AMD EPYC, Intel Xeon).", "relaxations with the learned potential PET-MAD (68 atoms): 27 s on 8 vCPUs (Intel Xeon).", "a film's single points in VASP, in r²SCAN+rVV10, r²SCAN, PBEsol and the LDA, with Bader's charges by critic2 (68 atoms): 1,346 s on 32 vCPUs (AMD EPYC).", "a film's one-shot HSE06 single point in VASP, after one in r²SCAN+rVV10 (68 atoms): 1,128 s on 32 vCPUs (Intel Xeon).", "a crystal's single points in VASP, in r²SCAN+rVV10, r²SCAN, PBEsol and the LDA, with Bader's charges by critic2, 2 runs (10 to 20 atoms): 281 to 570 s each on 16 vCPUs (AMD EPYC, Intel Xeon).", "a crystal's one-shot HSE06 single point in VASP, after one in r²SCAN+rVV10, 3 runs (10 to 20 atoms): 211 to 609 s each on 16 vCPUs (AMD EPYC, Intel Xeon).", "a film's single points in VASP, in r²SCAN+rVV10, r²SCAN, PBEsol and the LDA, with Bader's charges by critic2 (30 atoms): 724 s on 16 vCPUs (AMD EPYC).", "a film's one-shot HSE06 single point in VASP, after one in r²SCAN+rVV10 (30 atoms): 759 s on 16 vCPUs (AMD EPYC).", "a crystal's single points in VASP, in r²SCAN+rVV10, r²SCAN, PBEsol and the LDA, with Bader's charges by critic2 (10 atoms): 376 s on 8 vCPUs (Intel Xeon).", "a molecule's r²SCAN+rVV10 relaxation in VASP, and its single points in the other functionals (4 atoms): 344 s on 16 vCPUs (Intel Xeon)."]}